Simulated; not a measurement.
{"formula": "CaPdO3", "space_group": "Imma", "property": "effective masses", "method": {"name": "r²SCAN without spin–orbit coupling or phonons, as the bare bands' conductivity masses, averaged over each edge's carriers at 300 K", "program": "The DFT code and BoltzTraP2 26.3.1"}, "notes": ["A carrier's mass is the harmonic mean over directions.", "The distance to the next band is the least at one k-point, among the states within 0.1 eV of the edge.", "Coordinates of k are in the reciprocal axes of the conventional cell."], "caution": "Some of these results are doubtful; see the notes after them.", "values": {"electron_mass_mₑ": 1.4, "electron_masses_by_direction_mₑ": {"along c": 0.96, "along a": 1.6, "along b": 1.8}, "electron_density_of_states_mass_mₑ": 2.2, "effective_density_of_conduction_states_at_300_K_per_cm3": 8.1e+19, "conduction_bottom_at": "Γ", "distance_to_the_next_conduction_band_eV": 0.09, "hole_mass_mₑ": 1.8, "hole_masses_by_direction_mₑ": {"along b": 1.1, "along a": 1.9, "along c": 4.9}, "hole_density_of_states_mass_mₑ": 2.1, "effective_density_of_valence_states_at_300_K_per_cm3": 7.8e+19, "valence_top_at": "zone-boundary point k = (0, 1, 0)", "distance_to_the_next_valence_band_eV": 0.32}, "structure": {"cell": {"a": 5.409, "b": 7.713, "c": 5.548}, "sites": [["Ca", "4e", 0, 0.25, 0.4841], ["Pd", "4a", 0, 0, 0], ["O", "4e", 0, 0.25, 0.8912], ["O", "8g", 0.25, 0.0665, 0.25]], "relaxed_in": "r²SCAN", "starting_structure": "a calculated one from the Open Quantum Materials Database"}, "ground_state": {"method": "r²SCAN", "program": "dft", "energy_above_hull_meV_per_atom": 86, "magnetic_order": "none"}, "notes_on_the_results": {"notes": ["The gap of these bands, 0.24 eV, is well under HSE06's with spin–orbit coupling, 1.21, so their edges may be other states than the real ones, or have other shapes.", "The remaining notes are on the crystal's structure and ground state.", "The crystal lies 86 meV per atom above another structure of this formula, one built by analogy with a form of CaRhO₃, in space group P2_1/m.", "In r²SCAN, a gap as narrow as this crystal's is often half the real one, or less."], "on_the_method": {"known_error": "These bands' gap is far from HSE06's, which our tests don't cover, and a light band's mass can then be off by a factor of two or more."}}, "run_times": {"this_property": ["r²SCAN single point with band energies (10 atoms, 192 k-points, bands at 95 k-points): 32 s on 4 vCPUs (Intel Xeon).", "r²SCAN single point with band energies, 4 runs (10 atoms, 192 k-points): from 11 s (bands at 290 k-points) to 17 s (bands at 320 k-points) on 16 vCPUs (Intel Xeon), summing to 57 s.", "BoltzTraP2, band interpolation and Boltzmann transport (10 atoms, 4 bands, 601 irreducible k-points): 7 s on 4 vCPUs (Intel Xeon).", "Together these used 18 vCPU-minutes."]}}